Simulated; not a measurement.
{"formula": "Ti5Mn4Fe", "space_group": "P4/mmm", "property": "relaxed structure and formation energy", "method": {"name": "r²SCAN", "program": "dft", "known_error": "On magnetic metals in our tests, it missed measured formation enthalpies by 0.08 eV per atom and volumes by 2% on average. Its competing phases and elements may have used any of our builds. Put on one zero, their energies agreed within 0.13 meV per atom in nine of ten, but about one magnetic run in fifty ended in another state."}, "notes": ["A learned potential took the relaxation's first steps, and DFT finished it. No distortion of lower symmetry was looked for, except any that an order of spins or orbitals brings, so the crystal may be unstable against one.", "The hull is built from a list of measured and predicted phases of these elements, in the same method. Most of those were relaxed by a learned potential and then loosely by DFT, which in a few left the potential's cell as it was.", "In our tests the cohesive energies of 22 transition metals missed by 0.4 eV per atom on average, and a compound carries its elements' errors in proportion.", "The states at the Fermi level are averaged over about 0.1 eV.", "A label such as Ti1 counts that element's sites, in the structure's order.", "The formation energy is relative to ω-Ti (lower in r²SCAN than its usual form), antiferromagnetic δ-Mn (lower in r²SCAN than its usual form) and ferromagnetic bcc Fe.", "Our list of phases has no other structure of this formula, so none was compared.", "r²SCAN puts the magnetic metals Cr, Fe and Co too low in energy beside many of their compounds, so one that has been made can seem unstable, most of all where that element is among its competing phases. In our tests, the formation energies of CoSb, Co₂P, Zr₂Co, HfCo₂, FeGe, FeSi and Cr₃Si lay about 0.1 to 0.2 eV per atom above measured ones, but those of Pt's alloys with Cr or Fe (CrPt₃, FePt, FePt₃ and Fe₃Pt) lay about as far below.", "r²SCAN can give a metal moments that are too large, or that the real one lacks, and can choose the wrong order."], "structure": {"cell": {"a": 3.012, "c": 15.106}, "sites": [["Ti", "1a", 0, 0, 0], ["Ti", "2g", 0, 0, 0.1995], ["Ti", "2g", 0, 0, 0.4031], ["Mn", "2h", 0.5, 0.5, 0.1005], ["Mn", "2h", 0.5, 0.5, 0.3003], ["Fe", "1d", 0.5, 0.5, 0.5]], "relaxed_in": "r²SCAN", "before_relaxation": {"source": "a calculated one from the Alexandria database", "space_group": "P4/mmm", "cell": {"a": 2.979, "c": 14.935}, "sites": [["Ti", "1a", 0, 0, 0], ["Ti", "2g", 0, 0, 0.2014], ["Ti", "2g", 0, 0, 0.4009], ["Mn", "2h", 0.5, 0.5, 0.1002], ["Mn", "2h", 0.5, 0.5, 0.3009], ["Fe", "1d", 0.5, 0.5, 0.5]]}}, "values": {"formation_energy_eV_per_atom": -0.142, "energy_above_hull_meV_per_atom": 4, "cohesive_energy_eV_per_atom": 4.24, "band_gap_eV": 0.0, "states_at_fermi_level_per_eV_per_atom": 0.8, "unenhanced_sommerfeld_coefficient_mJ_per_K2_per_mol_of_atoms": 1.87, "density_g_per_cm3": 6.24, "volume_Å3_per_atom": 13.7, "magnetic_order": "ferrimagnetic", "kind_of_order_is_decided_in_this_method": true, "net_moment_μB_per_formula_unit": 3.94, "dimensions_of_bonding": 3, "is_polar": false, "nearest_neighbours_Å": {"Ti–Fe": 2.58, "Ti–Mn": 2.6}, "neighbours": {"Ti1": "8 Mn at 2.62 Å and 6 Ti at 3.01 Å", "Ti2": "8 Mn (4 at 2.60 and 4 at 2.62 Å) and 6 Ti (5 at 3.01 and 1 at 3.08 Å)", "Ti3": "4 Fe at 2.58 Å, 4 Mn at 2.64 Å and 6 Ti (1 at 2.93, 4 at 3.01 and 1 at 3.08 Å)", "Mn1": "8 Ti (4 at 2.60 and 4 at 2.62 Å) and 6 Mn (4 at 3.01, 1 at 3.02 and 1 at 3.04 Å)", "Mn2": "8 Ti (4 at 2.62 and 4 at 2.64 Å), 5 Mn (4 at 3.01 and 1 at 3.02 Å) and 1 Fe at 3.02 Å", "Fe": "8 Ti at 2.58 Å, 4 Fe at 3.01 Å and 2 Mn at 3.02 Å"}, "lowest_mixture_of_other_formulas": [{"formula": "TiMn", "space_group": "Pm-3m", "share_of_atoms": 0.76, "formation_energy_eV_per_atom": -0.124, "structure_is_by_analogy": true}, {"formula": "Ti6MnFe5", "space_group": "Cmmm", "share_of_atoms": 0.24, "formation_energy_eV_per_atom": -0.215, "structure_is_from": "Alexandria"}], "energy_above_that_mixture_meV_per_atom": 4}, "notes_on_the_results": {"notes": ["The relaxed crystal is itself among the listed phases, one from Alexandria."]}, "run_times": {"relaxation_and_ground_state": ["The learned potential PET-OMat, first guess at the structure, which DFT may not use (10 atoms): 9 s on 4 vCPUs (AMD EPYC).", "r²SCAN single point, 2 runs (10 atoms, spin-polarised): 67 s (256 k-points, light settings) and 2.6 min (64 k-points) on 4 vCPUs (Intel Xeon).", "r²SCAN relaxation, 3 runs (10 atoms, spin-polarised): from 30 s (288 k-points, 10 steps) to 34 s (288 k-points, 13 steps) on 16 vCPUs (AMD EPYC), summing to 98 s.", "r²SCAN single point, 90 runs (light settings): from 9 s (10 atoms, 256 k-points) to 2.8 min (10 atoms, 256 k-points, spin-polarised) on 4 vCPUs (Intel Xeon), summing to 82 min.", "r²SCAN single point, 5 runs (spin-polarised): from 15 s to 18 s (both of those: 20 atoms, 128 k-points, light settings) on 16 vCPUs (AMD EPYC), summing to 82 s.", "r²SCAN single point with band energies (10 atoms, 676 k-points, bands at 169 k-points, spin-polarised): 29 s on 16 vCPUs (AMD EPYC).", "Together these used 6.7 vCPU-hours."]}}